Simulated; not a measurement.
{"formula": "Nb2CSe", "space_group": "P6_3/mmc", "property": "optical response and colour of a metal", "method": {"name": "r²SCAN", "program": "dft", "known_error": "In our tests on 21 metals, its reflectance near 633 nm missed the measured one by 4 percentage points in the median, but by 19 to 28 in copper, TiN and AuAl₂, and in an earlier test by 38 in VN."}, "notes": ["The spectrum is that of independent particles, without local fields or spin–orbit coupling. The free electrons' damping isn't calculated, but taken as 0.1 eV. The transitions between bands are smeared by 0.1 eV, and their lifetimes, which would smooth peaks and dips, are left out.", "A reflectance is a flat surface's at normal incidence, and the colour is that of its mirror reflection in daylight. They and ε are means over polarisations. The film is free-standing and has that mean ε, and the sunlight is AM1.5G. The sphere is far smaller than the wavelength, and a value for a range is a mean over photon energy. The dip is the lowest clear local minimum from 390 to 750 nm, and its place is only rough.", "The lowest plasmon is taken as the first energy at which ε₁ rises through zero with an ε₂ under 2, or under 5 if that zero is sharp. The strongest peak of energy loss can lie far higher. Over 8 eV ε₁ often grazes zero, so the plasmon can be many eV wide, and another zero could have counted. Its energy hasn't been tested against measurement."], "values": {"unscreened_plasma_energy_of_free_electrons_eV": 4.11, "least_unscreened_plasma_energy_over_polarisations_eV": 2.57, "polarisation_of_plasmon_and_onset": "across c", "lowest_plasmon_eV": 21.9, "interband_onset_eV": null, "reflectance_percent": {"450 nm": 37, "550 nm": 53, "633 nm": 59, "650 nm": 60}, "permittivity_at_633_nm": {"ε1": -4.6, "ε2": 21}, "dip_in_reflectance": {"wavelength_nm": 420, "reflectance_percent": 36}, "interband_ε2": {"0.5 eV": 40, "0.75 eV": 38, "1 eV": 29, "1.25 eV": 33, "1.5 eV": 33, "2 eV": 20, "3 eV": 9.5, "5 eV": 12}, "plasmonic_quality_−ε1/ε2_at_633_nm": 0.22, "colour_CIELAB": {"L*": 78, "a*": 1, "b*": 16, "C*": 16}, "sunlight_absorbed_by_an_opaque_piece_percent": 43, "daylight_through_a_10_nm_film_percent": 29, "width_of_hyperbolic_range_eV": 0.0, "absorption_of_a_small_sphere_in_water_um2_per_um3": {"400 to 700 nm": 19, "700 to 1350 nm": 4.2}, "mean_interband_ε2_from_800_to_2500_nm": 34}, "structure": {"cell": {"a": 3.42, "c": 11.796}, "sites": [["Nb", "4f", "1/3", "2/3", 0.586], ["C", "2a", 0, 0, 0], ["Se", "2c", "1/3", "2/3", 0.25]], "relaxed_in": "r²SCAN", "starting_structure": "a calculated one from the Alexandria database"}, "ground_state": {"method": "r²SCAN", "program": "dft", "energy_above_hull_meV_per_atom": 62, "magnetic_order": "none"}, "notes_on_the_results": {"notes": ["The free electrons' plasma energy is 4.11 eV (4.7 across c and 2.6 along c). The plasmon is given for light polarised across c, where the crystal conducts best. That polarisation's ε₁ first rises through zero at 2.49 eV, but with an ε₂ of 7.8 that is too damped to count as a plasmon. The lowest zero that is sharp, or has little loss, is the plasmon at 21.90 eV.", "Up to 8 eV, the mean ε₂ of the transitions between bands has local peaks of 34 at 1.4 eV and 14 at 6.2 eV. For light polarised across c, the ε₂ of the transitions between bands is already over 1 at 0.3 eV, the lowest energy that is looked at, so no onset is given. A clear window, in which it stays under 1 just above the plasmon, is looked for only where the plasmon lies under 5 eV.", "At 633 nm, depending on the polarisation, it reflects 55% across c and 65% along c, a contrast of 9 points by the unrounded values.", "Between 0.5 and 5 eV, a small sphere of it in water absorbs with its most prominent peak at 2.52 eV, where its cross-section for each volume is 24 μm² per μm³ and ε is 0.31 + 7.5i for the polarisation that absorbs most. By 5 eV that cross-section has risen further, to 34. The sphere's plasmon needs ε₁ near −3.5 and a small ε₂.", "From 0.38 eV to 1.85 eV, ε₁ is negative for one polarisation and positive for another, and that is the widest of several such stretches. But to count as hyperbolic it has to be larger in size than ε₂ in both, and no such range is 0.05 eV wide. Within that stretch it comes nearest at 0.57 eV, where ε is −30 + 58i across c and 15 + 31i along c."]}, "run_times": {"this_property": ["r²SCAN single point with independent-particle optics (8 atoms, 676 k-points, 105 bands, k·p interpolation between the k-points): 95 s on 4 vCPUs (Intel Xeon)."]}}